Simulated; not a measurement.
{"formula": "P2Te", "space_group": "C2/m", "property": "electric field gradients and quadrupole couplings", "method": {"name": "r²SCAN+rVV10", "program": "dft", "known_error": "In our tests on 74 crystals, 83 quadrupole couplings of various elements lay typically 10% from the measured ones, and within 25% four times in five, though small ones can be far off."}, "notes": ["The gradients are for atoms at rest. Vzz is the tensor's principal value of largest size. A site's number counts its element's sites in the structure's order.", "Spin–orbit coupling is left out, which can move the gradients at and beside Te. In our tests it moved some heavy elements' by next to nothing, and Bi's in Bi₂Se₃ by over half."], "caution": "Some of these results are doubtful; see the notes after them.", "structure": {"cell": {"a": 11.075, "b": 3.217, "c": 9.681, "beta": 123.74}, "sites": [["P", "4i", 0.1202, 0, 0.0564], ["P", "4i", 0.3026, 0, 0.7573], ["Te", "4i", 0.474, 0, 0.6624]], "relaxed_in": "r²SCAN+rVV10", "starting_structure": "a calculated one from the Alexandria database"}, "values": {"sites": {"P1": {"Vzz_1e21_V_per_m2": -6.72, "asymmetry": 0.23, "Vzz_axis": "at 65° to its shortest bond (to P)"}, "P2": {"Vzz_1e21_V_per_m2": -6.62, "asymmetry": 0.59, "Vzz_axis": "at 62° to its shortest bond (to P)"}, "Te": {"Vzz_1e21_V_per_m2": -61.4, "asymmetry": 0.02}}}, "ground_state": {"method": "r²SCAN+rVV10", "program": "dft", "energy_above_hull_meV_per_atom": 95, "magnetic_order": "none"}, "notes_on_the_results": {"notes": ["By Löwdin's projections, P1's p orbital along the axis of Vzz holds 1.32 electrons, and the two across it 0.97 each on average; P2's p orbital along the axis of Vzz holds 1.33 electrons, and the two across it 0.99 each on average. These counts move charge from anions to cations, so they compare only between sites with like neighbours, and to about 0.03 electron. In our tests such counts followed large changes of a gradient, but not always those of about 10%.", "At Te, a coarser mesh of k-points may change the gradient by up to a quarter, or by 0.04 × 10²¹ V/m² where it is small."]}, "run_times": {"this_property": ["r²SCAN+rVV10 single point with electric field gradients, 2 runs (6 atoms): 9 s (1,323 k-points) and 15 s (2,916 k-points) on 16 vCPUs (AMD EPYC).", "r²SCAN+rVV10 single point (6 atoms, 625 k-points): 7 s on 16 vCPUs (AMD EPYC).", "Together these used 8.3 vCPU-minutes."]}}